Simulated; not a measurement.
{"formula": "MgAgZnAl", "space_group": "F-43m", "property": "optical response and colour of a metal", "method": {"name": "r²SCAN", "program": "dft", "known_error": "In our tests on 21 metals, its reflectance near 633 nm missed the measured one by 4 percentage points in the median, but by 19 to 28 in copper, TiN and AuAl₂, and in an earlier test by 38 in VN."}, "notes": ["The spectrum is that of independent particles, without local fields or spin–orbit coupling. The free electrons' damping isn't calculated, but taken as 0.1 eV. The transitions between bands are smeared by 0.1 eV, and their lifetimes, which would smooth peaks and dips, are left out.", "A reflectance is a flat surface's at normal incidence, and the colour is that of its mirror reflection in daylight. They and ε are means over polarisations. The film is free-standing and has that mean ε, and the sunlight is AM1.5G. The sphere is far smaller than the wavelength, and a value for a range is a mean over photon energy.", "r²SCAN puts the filled d bands of Ag too high, so any transitions from them begin too low, in a true metal by some tenths of an eV.", "The lowest plasmon is taken as the first energy at which ε₁ rises through zero with an ε₂ under 2, or under 5 if that zero is sharp. The strongest peak of energy loss can lie far higher. Over 8 eV ε₁ often grazes zero, so the plasmon can be many eV wide, and another zero could have counted. Its energy hasn't been tested against measurement."], "structure": {"cell": {"a": 6.416}, "sites": [["Mg", "4a", 0, 0, 0], ["Ag", "4c", 0.25, 0.25, 0.25], ["Zn", "4d", 0.75, 0.75, 0.75], ["Al", "4b", 0.5, 0.5, 0.5]], "relaxed_in": "r²SCAN", "starting_structure": "a calculated one from the Alexandria database"}, "values": {"unscreened_plasma_energy_of_free_electrons_eV": 7.49, "lowest_plasmon_eV": 12.57, "interband_onset_eV": null, "reflectance_percent": {"450 nm": 84, "550 nm": 85, "633 nm": 85, "650 nm": 85}, "permittivity_at_633_nm": {"ε1": -43, "ε2": 29}, "interband_ε2": {"0.5 eV": 44, "0.75 eV": 43, "1 eV": 49, "1.25 eV": 54, "1.5 eV": 60, "2 eV": 25, "3 eV": 7.5, "5 eV": 1.9}, "plasmonic_quality_−ε1/ε2_at_633_nm": 1.5, "colour_CIELAB": {"L*": 94, "a*": 0, "b*": 1, "C*": 1}, "sunlight_absorbed_by_an_opaque_piece_percent": 20, "daylight_through_a_10_nm_film_percent": 13, "absorption_of_a_small_sphere_in_water_um2_per_um3": {"400 to 700 nm": 6.5, "700 to 1350 nm": 2.2}, "mean_interband_ε2_from_800_to_2500_nm": 50}, "ground_state": {"method": "r²SCAN", "program": "dft", "energy_above_hull_meV_per_atom": 100, "magnetic_order": "none"}, "notes_on_the_results": {"notes": ["With the transitions between bands, the lowest plasmon lies at 12.57 eV, where the mean ε₁ rises through zero and ε₂, with the free electrons' part, is 0.79.", "Up to 8 eV, the mean ε₂ of the transitions between bands has local peaks of 51 at 0.6 eV, 64 at 1.6 eV and 1.9 at 7.2 eV. It is already over 1 at 0.3 eV, the lowest energy that is looked at, so no onset is given. A clear window, in which it stays under 1 just above the plasmon, is looked for only where the plasmon lies under 5 eV.", "The absorption of a small sphere of it in water has no strong, clear peak between 0.5 and 5 eV, but rises to 155 μm² per μm³ by 5 eV. The sphere's plasmon needs ε₁ near −3.5 and a small ε₂."]}, "run_times": {"this_property": ["r²SCAN single point with independent-particle optics (4 atoms, 1,024 k-points, 44 bands, k·p interpolation between the k-points): 20 s on 4 vCPUs (AMD EPYC)."]}}